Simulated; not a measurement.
{"formula": "AgMgSn2Se4", "space_group": "P2/m", "property": "orbital make-up of the electronic states", "method": {"name": "r²SCAN, with Löwdin's projections of the states", "program": "our DFT code", "known_error": "In our tests on 61 crystals, our DFT code and VASP agreed within 0.05 eV on a centre and 1 point on a share nine times in ten, but another choice of orbitals often changes a share by 10 to 60% of itself, and typically moves a centre by 0.1 eV, or by 0.3 for an early metal's d and 0.7 for a metal's p."}, "notes": ["Our DFT code projects the states on free atoms' orbitals, made orthogonal by Löwdin's method, and our own script averages over energy, so counts and shares are approximate.", "A shell's centre is the mean energy of the middle 80% of its filled states, over all its element's atoms, and its marks are the means around their 10% and 90% points. Its count includes its share of the bonds, so a formally empty shell has one too.", "Energies are from the Fermi level, and states are counted down to −12 eV, or −17 for Sn 5s, Sn 5p and Se 4p. A shell may have gaps between its marks, so its centre is a mean and needn't be a level. Weight in a distant band can pull a mark far out, and the centre too.", "Densities of states are of both spins, and are converged to about 5%, except beside narrow peaks and in dips. Those at the Fermi level are averaged over about 0.1 eV, so beside a steep edge they take in its tail.", "The rest of the states lies in shells that aren't named, such as most elements' outer s, or in no orbital, as between the atoms. Most metals' empty p shells aren't projected on, so their neighbours' counts and shares take in part of that weight.", "These states are calculated without spin–orbit coupling, which would split Se 4p and Sn 5p."], "structure": {"cell": {"a": 6.964, "b": 4.047, "c": 7.099, "beta": 109.31}, "sites": [["Ag", "1a", 0, 0, 0], ["Mg", "1f", 0, 0.5, 0.5], ["Sn", "1e", 0.5, 0.5, 0], ["Sn", "1g", 0.5, 0, 0.5], ["Se", "2m", 0.2308, 0, 0.7326], ["Se", "2n", 0.2365, 0.5, 0.2567]], "relaxed_in": "r²SCAN", "starting_structure": "a calculated one from the Alexandria database"}, "values": {"filled_shells": {"Ag 4d": {"electrons_per_atom": 9.8, "centre_eV": -4.06, "lower_mark_eV": -4.9, "upper_mark_eV": -2.6}, "Sn 5s": {"electrons_per_atom": 1.8, "centre_eV": -6.26, "lower_mark_eV": -9.5, "upper_mark_eV": -0.9}, "Sn 5p": {"electrons_per_atom": 1.7, "centre_eV": null, "lower_mark_eV": null, "upper_mark_eV": -2.0}, "Se 4p": {"electrons_per_atom": 4.8, "centre_eV": -3.31, "lower_mark_eV": -6.1, "upper_mark_eV": -1.3}}, "states_at_the_fermi_level_per_eV_per_atom": 0.18, "mean_states_per_eV_per_atom_in_ranges_from_the_fermi_level": {"−1.5 to 0 eV": 0.33, "−0.3 to 0 eV": 0.16, "0 to 0.3 eV": 0.23, "0 to 1.5 eV": 0.099}, "shares_at_the_fermi_level_percent": {"Se 4p": 58, "Sn 5s": 25, "Sn 5p": 5, "Ag 4d": 5, "the rest": 7}, "states_at_the_fermi_level_per_eV_per_atom_of_its_element": {"Ag 4d": 0.071, "Sn 5s": 0.18, "Sn 5p": 0.036, "Se 4p": 0.21}}, "ground_state": {"method": "r²SCAN", "program": "our DFT code", "energy_above_hull_meV_per_atom": 48, "magnetic_order": "none"}, "notes_on_the_results": {"notes": ["Part of Sn 5p lies far down, among the s bands, which pull its lower mark down to −13.6 eV, and can pull its centre too, which comes out at −5.16 eV, so neither is given as a value.", "Within 1.5 eV of the Fermi level the density of states, per eV and atom and averaged over about 0.1 eV, is highest (0.51) at −1.20 eV. Unaveraged, it is under 0.002, as in a gap or a very light band, from about +0.68 to +1.18 eV."]}, "run_times": {"this_property": ["Our DFT code, r²SCAN single point with density of states (8 atoms, 324 k-points, 1,600-point k-mesh for the density of states): 37 s on 16 vCPUs (AMD EPYC)."]}}